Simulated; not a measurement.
{"formula": "Zr2VPd4As4", "space_group": "Pm", "property": "magnetic moments under pressure", "method": {"name": "r²SCAN, from cells of slightly less and more volume with the shape and atoms relaxed, at 0 K", "program": "dft", "known_error": "In our tests of r²SCAN on three strongly magnetic metals, the net moment's fall with pressure was within 12% of the measured one in two of them, but three times too small in YFe₂, and in 29 crystals whose d ln m/d ln V was 1 or more, another meta-GGA found no magnetic order in half, and typically differed by a factor of two in the rest."}, "notes": ["The remaining notes are on the crystal's structure and ground state.", "r²SCAN can give a metal moments that are too large, or that the real one lacks, and can choose the wrong order."], "caution": "The crystal's structure or ground state is in some doubt; see the notes after the results.", "values": {"log_moment_slope_with_log_volume": 2.07, "hydrostatic_bulk_modulus_GPa": 129}, "structure": {"cell": {"a": 6.415, "b": 3.921, "c": 7.658, "beta": 90.62}, "sites": [["Zr", "1a", 0, 0, 0], ["Zr", "1b", 0.0835, 0.5, 0.3803], ["V", "1a", 0.5071, 0, 0.8659], ["Pd", "1a", 0.3974, 0, 0.2605], ["Pd", "1a", 0.9042, 0, 0.6314], ["Pd", "1b", 0.1845, 0.5, 0.7516], ["Pd", "1b", 0.6874, 0.5, 0.1248], ["As", "1a", 0.3221, 0, 0.5778], ["As", "1a", 0.7928, 0, 0.3165], ["As", "1b", 0.2954, 0.5, 0.062], ["As", "1b", 0.7543, 0.5, 0.8027]], "relaxed_in": "r²SCAN", "starting_structure": "a calculated one from the Open Quantum Materials Database"}, "ground_state": {"method": "r²SCAN", "program": "dft", "energy_above_hull_meV_per_atom": 29, "magnetic_order": "antiferromagnetic", "kind_of_order_is_decided_in_this_method": false}, "notes_on_the_results": {"notes": ["With 2% less and more volume (steps of 0.02 in ln V), and the shape and atoms relaxed, in the same magnetic order, the pressure changes by +2.70 and −2.44 GPa, which is a bulk modulus of 129 GPa. Each 1% of volume changes a by 0.43%, b by 0.31% and c by 0.26%, and the angles too.", "The integral of the spin density's size, which is 0.25 μB per atom, changes by −4.26% when squeezed and by +4.03% when stretched, so d ln m/d ln V is 2.07.", "The remaining notes are on the crystal's structure and ground state.", "The magnetic order is undecided, since the lowest states are too close to rank with confidence."]}, "run_times": {"this_property": ["r²SCAN relaxation in a fixed cell, 7 runs (22 atoms, 224 k-points, spin-polarised): from 70 s (3 steps) to 5.4 min (4 steps) on 16 vCPUs, summing to 26 min."]}}